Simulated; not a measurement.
{"step": "Mo(N(CH3)2)* → Mo(CH3NCH2)* + H*", "face": "tetragonal MoSi₂(112)", "about": "Part of a network of reactions for the thermal atomic layer deposition of MoSi2 on itself. The slab was cut from the crystal at rev-vdW-DF2's lattice (a = 3.215, c = 7.867 Å), and is 8.3 Å thick, with its lowest 57% of atoms held and Si outermost. In rev-vdW-DF2 it had the lowest surface energy of 19 endings of 9 low-index faces that aren't polar, each in its smallest cell, at chemical potentials midway between those of the film's equilibria with its two neighbouring solids. In rev-vdW-DF2's tests of this slab with Cl, CO and an adatom, a finer k-mesh than the energies' moved an energy of adsorption by up to 0.02 eV (1.8%), a wider cell (where the site was the same) by 0.03 eV (2.3%), and more held layers by 0.09 eV (7.4%), where the percentages are of those energies' mean size. Its outer atoms shift off their symmetric places, in patterns that lie within 0.02 eV a cell of one another. The film is taken to be this form of the crystal, though it may grow in another, or be amorphous.", "method": "Plane-wave PAW DFT in our DFT code. rev-vdW-DF2 made the structures and vibrations, from starts that learned potentials proposed, and r²SCAN+rVV10, optB88-vdW and RPBE are single points on those structures. optB88-vdW is close kin to rev-vdW-DF2, so their agreement shows little, and RPBE has no dispersion, so it binds large fragments too weakly. A star marks what is adsorbed. Each fragment is alone in its cell on a clean face, where a film that grows is crowded and rough. Energies are electronic, with no zero-point energy unless they say so. The slab is Mo24Si60, with its lowest 48 atoms held, in a cell of 1.24 nm² by 25 Å, with a dipole correction. Its k-mesh is 2×2 shifted for structures and 3×3 for energies, which are extrapolated from a Gaussian smearing of 0.2 eV. Each energy had a search for lower electronic states. rev-vdW-DF2's also tested for a magnet, and the other methods have spin only where it found one. Wavenumbers are with the slab held still, so by the reduced mass the stretch of a bond to one of its atoms is too low, by up to about half where that atom is much the lighter. Reactants and products are each at their lowest found, and apart, from runs that aren't among those timed here. Atoms count as bonded within 1.22 times the sum of their covalent radii plus 0.1 Å, and hollows of different stacking aren't told apart.", "search": "The learned potential PET-MAD began 18 scans and 40 guesses with the bonds half made, and refined the lowest, which it also tried at 24 other places. Another learned potential climbed from 32 copies of the lowest tops. DFT tried 3 of the lowest paths, and a lower one may exist. Moves between sites and conformers are taken to be faster than the step. One calculator jumped between all these structures, which is the likely cause of any warning on its trajectory's energy.", "known_errors": ["Against 15 barriers of small molecules on Ru, Rh, Ir and NiAl, derived from measurements (three are those of functionals that match molecular beams, one of them RPBE), the mean absolute error was 0.41 eV (46% of the mean size) in rev-vdW-DF2, 0.50 (55%) in r²SCAN+rVV10, 0.35 (39%) in optB88-vdW and 0.16 (18%) in RPBE. On average rev-vdW-DF2 put the 7 from the gas 0.56 eV (77%) too low, the 5 splittings on the surface 0.29 eV (31%) too low and the 3 recombinations 0.28 eV (22%) too high. In rev-vdW-DF2, 29 differences between them of over 0.2 eV (0.87 on average) were 58% off, and 86% had the right sign. So rev-vdW-DF2 missed our pass mark (0.2 eV and 25%, with differences under 50% off and 85% right in sign). RPBE met it. Trends between faces are barely tested. No measured case had a halogen, a precursor or a large ligand, or was on Mo or a silicide.", "In all 26 whole reactions that were checked against tabulated enthalpies (of metal halides, carbonyls and RuO₄), all four methods put the way from the gaseous precursor to the film too far uphill, by a mean 1.6 to 1.9 eV a molecule (47% to 57% of the mean size). Their spread doesn't show this error, and how it's shared among the steps is unknown.", "A random 162 steps were searched again on PET-MAD alone, about three times as hard and from another seed. In rev-vdW-DF2 its top was over 0.1 eV lower (about 14% of a typical barrier) in 24, and that much higher in 11. Only 10 of the lower ones were converged saddles that lead to the products, and those were at most 0.5 eV lower.", "As a test of the program alone, VASP made r²SCAN+rVV10 single points on the same structures for 1099 steps of smaller fragments without spin. Its barriers differed from our DFT code's by a mean 0.004 eV (0.6% of their mean size), and by at most 0.03."], "outcome": "The top is a saddle that was converged on DFT's forces, with a negative curvature along its mode. DFT relaxations from its two sides gave the structures before and after it. Those could stop at 0.05 eV/Å, so either may be a shelf and no true minimum.", "top_above_the_reactants_eV": {"rev-vdW-DF2": 0.53, "r²SCAN+rVV10": 0.51, "optB88-vdW": 0.64, "RPBE": 0.61, "range": "0.13 eV, 23% of their mean size (0.13 eV without RPBE)"}, "reaction_energy_eV": {"rev-vdW-DF2": -0.2, "r²SCAN+rVV10": -0.24, "optB88-vdW": -0.18, "RPBE": -0.18, "range": "0.06 eV, 30% of their mean size (0.06 eV without RPBE)", "signs": "agree"}, "rates": {"about": "By transition-state theory, at kT/h over the highest in free energy of the top and the two sides, with no tunnelling, diffusion or count of equivalent paths. Where two fragments meet, a constant is per site, and is to be multiplied by both coverages. The adsorbate's atoms vibrate harmonically on a rigid slab, with imaginary modes and those under 50 cm⁻¹ raised to that, which understates the entropy of what is loosely bound.", "°C": [200, 300, 400], "forward": {"rev-vdW-DF2_zero_point_change_to_the_top_eV": -0.15, "rev-vdW-DF2_prefactor_over_the_top_at_300_°C_per_s": "3.5e+12", "log10_rate_constant_per_s": {"rev-vdW-DF2": [8.4, 9.2, 9.7], "r²SCAN+rVV10": [8.6, 9.3, 9.8], "optB88-vdW": [7.3, 8.2, 8.9], "RPBE": [7.5, 8.4, 9.1], "range": [1.3, 1.1, 0.9], "range_without_RPBE": [1.3, 1.1, 0.9]}}, "backward": {"rev-vdW-DF2_zero_point_change_to_the_top_eV": -0.02, "rev-vdW-DF2_prefactor_over_the_top_at_300_°C_per_s": "7.5e+12", "log10_rate_constant_per_s": {"rev-vdW-DF2": [5.3, 6.7, 7.6], "r²SCAN+rVV10": [5.1, 6.5, 7.4], "optB88-vdW": [4.4, 5.9, 6.9], "RPBE": [4.7, 6.1, 7.2], "range": [0.9, 0.8, 0.7], "range_without_RPBE": [0.9, 0.8, 0.7]}}}, "in_rev-vdW-DF2": {"apart": {"Mo(N(CH3)2)*": "Mo to 2 Mo and 5 Si; N to 1 Si", "Mo(CH3NCH2)*": "Mo to 2 Mo and 5 Si; N to 1 Si", "H*": "H to 1 Si"}, "along_the_path": {"before": {"eV_against_the_top_on_the_structures_mesh": -0.57, "parting_C7–H8_Å": 1.1, "bonded": "Mo to 2 Mo and 5 Si; N to 1 Si"}, "top": {"eV_against_the_top_on_the_structures_mesh": 0.0, "parting_C7–H8_Å": 1.61, "bonded": "Mo to 2 Mo and 5 Si; N to 1 Si"}, "after": {"eV_against_the_top_on_the_structures_mesh": -0.45, "parting_C7–H8_Å": 2.54, "bonded": "Mo to 2 Mo and 5 Si; N to 1 Si; H to 1 Si"}}, "at_the_top": {"bonds_to_the_slab_Å": {"Mo1–Si(s)": [2.48, 2.52, 2.53, 2.54, 2.55], "Mo1–Mo(s)": [3.22, 3.22], "N6–Si(s)": [1.87]}, "own_bonds_Å": {"Mo1–N6": 2.2, "C2–N6": 1.47, "Mo1–C7": 2.28, "N6–C7": 1.41, "Mo1–H8": 1.79}, "bader_charge_e": -0.43, "bader_charges_e": {"Mo1": 0.32, "C2": 0.31, "N6": -1.34, "C7": 0.23}, "work_function_eV": {"clean": 4.58, "with_it": 3.66}, "d_band_centre_of_the_bonded_atoms_when_clean_eV": -0.28, "largest_move_of_a_slab_atom_Å": 0.27, "wavenumbers_cm-1": "915i 98 112 160 173 193 222 249 274 395 481 498 527 874 919 1062 1090 1098 1192 1218 1393 1423 1433 1434 1706 2911 2974 2975 3017 3052", "structure_Å": "Mo1 0.00 0.00 0.74; C2 1.90 -1.59 2.73; H3 2.80 -1.63 2.11; H4 1.93 -2.41 3.47; H5 1.88 -0.62 3.26; N6 0.71 -1.74 1.88; C7 -0.54 -1.42 2.45; H8 -1.34 -0.12 1.94; H9 -0.47 -1.11 3.50; H10 -1.35 -2.13 2.25; Si(s) 0.07 0.07 -1.78; Mo(s) -0.71 2.50 -1.16; Mo(s) 2.50 -0.73 -1.15; Si(s) -1.52 -1.57 -0.53; Si(s) 1.64 1.61 -0.36; Si(s) -2.22 0.84 0.04; Si(s) 0.88 -2.30 0.09"}}, "run_times": ["a search for a fragment's poses with the learned potential PET-MAD (94 atoms): 685 s on 16 vCPUs (AMD EPYC).", "a search for a step's saddles with the learned potential PET-MAD (94 atoms): 1,318 s on 16 vCPUs (AMD EPYC).", "rev-vdW-DF2 search for a saddle and its ends in our DFT code, with the learned potential PET-MAD choosing the steps (94 atoms): 1,161 s on 16 vCPUs (AMD EPYC).", "rev-vdW-DF2 relaxation of a slab in our DFT code (84 atoms): 23 s on 16 vCPUs (AMD EPYC).", "rev-vdW-DF2 single point on a slab in our DFT code, with a search for lower electronic states, 3 runs (84 to 94 atoms): 16 to 283 s each on 16 vCPUs (AMD EPYC).", "r²SCAN+rVV10 single point on a slab in our DFT code, with a search for lower electronic states, 2 runs (84 to 94 atoms): 92 to 166 s each on 16 vCPUs (AMD EPYC).", "optB88-vdW single point on a slab in our DFT code, with a search for lower electronic states, 2 runs (84 to 94 atoms): 29 to 60 s each on 16 vCPUs (AMD EPYC).", "RPBE single point on a slab in our DFT code, with a search for lower electronic states, 2 runs (84 to 94 atoms): 41 to 45 s each on 16 vCPUs (AMD EPYC).", "searches for saddles and their ends with a learned potential, and not DFT (94 atoms): 29 s on one shared H100.", "rev-vdW-DF2 force constants of an adsorbate by finite differences in our DFT code, 2 runs (94 atoms): 474 to 566 s each on 16 vCPUs (AMD EPYC)."]}